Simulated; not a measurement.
{"formula": "MnIn(BF4)2", "space_group": "P-3m1", "property": "effective masses", "method": {"name": "r²SCAN+U without spin–orbit coupling or phonons, as the bare bands' conductivity masses, averaged over each edge's carriers at 300 K", "program": "The DFT code and BoltzTraP2 26.3.1", "known_error": "We have no test on magnets, whose masses depend strongly on the functional and the U."}, "notes": ["A carrier's mass is the harmonic mean over directions.", "The distance to the next band is the least at one k-point, among the states within 0.1 eV of the edge.", "The masses are averaged over magnetic domains.", "Spin–orbit coupling on its heavy atoms can change the masses markedly.", "The moments are held in their order, which a real crystal may have lost at 300 K. Another order, even of nearly the same energy, can halve or double a heavy mass.", "These masses can depend strongly on the U, and with the same U two codes differed by a quarter in one of our tests. Real carriers in such a crystal may hop as small polarons, which are left out.", "The remaining notes are on the crystal's structure and ground state.", "In our tests on five chlorides and bromides, the gap in r²SCAN with a U was up to 1.5 eV too narrow. We have tested no fluoride, whose gap may be several eV too narrow.", "r²SCAN+U can choose the wrong magnetic order, or give one to a crystal that really has none."], "caution": "Some of these results are doubtful; see the notes after them.", "structure": {"cell": {"a": 5.949, "c": 6.267}, "sites": [["Mn", "1a", 0, 0, 0], ["In", "1b", 0, 0, 0.5], ["B", "2d", "1/3", "2/3", 0.206], ["F", "2d", "1/3", "2/3", 0.426], ["F", "6i", 0.2053, 0.7947, 0.1276]], "relaxed_in": "r²SCAN+U (U = 1.7 eV on Mn)", "starting_structure": "a calculated one from the Alexandria database"}, "values": {"electron_mass_mₑ": 1.8, "electron_masses_by_direction_mₑ": {"in the ab plane": 3.7, "along c": 0.87}, "electron_density_of_states_mass_mₑ": 2.9, "effective_density_of_conduction_states_at_300_K_per_cm3": 1.2e+20, "distance_to_the_next_conduction_band_of_its_spin_eV": 0.68, "hole_mass_mₑ": 0.36, "hole_masses_by_direction_mₑ": {"in the ab plane": 7.6, "along c": 0.12}, "hole_density_of_states_mass_mₑ": 1.8, "effective_density_of_valence_states_at_300_K_per_cm3": 6.1e+19, "distance_to_the_next_valence_band_of_its_spin_eV": "over 3"}, "ground_state": {"method": "r²SCAN+U", "program": "dft", "energy_above_hull_meV_per_atom": 179, "magnetic_order": "antiferromagnetic"}, "notes_on_the_results": {"notes": ["Holes: 7.56 mₑ in the ab plane and 0.12 along c, with a harmonic mean of 0.36. Their density-of-states mass, with all bands and valleys, is 1.81 mₑ. At the edge's own wavevector, the next band of its spin lies 3.96 eV lower. Among the states within 0.1 eV of the edge, that vertical distance falls to about 3.87 eV.", "The gap of these bands, 0.25 eV, is well under HSE06's, 0.69, so a light band's mass is probably too light.", "The real crystal may be a metal, without these band edges.", "The magnetic cell is twice as large as the crystal's primitive cell. That folds the bands, so the next band can be the same one, brought from another wavevector."]}, "run_times": {"this_property": ["r²SCAN+U single point with band energies, 7 runs (24 atoms, 288 k-points, spin-polarised): from 37 s (bands at 1 k-point) to 1.8 min (bands at 264 k-points) on 16 vCPUs (AMD EPYC), summing to 9.4 min.", "BoltzTraP2, band interpolation and Boltzmann transport (24 atoms, 4 bands, 815 irreducible k-points): 22 s on 4 vCPUs (AMD EPYC).", "Together these used 2.5 vCPU-hours."]}}